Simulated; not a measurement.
{"series": "Core levels after adsorption of the disubstituted silanes, SiH2X2, on bare monoclinic ZrO₂(-111)", "what_changes": "the group X", "about": "These values are gathered from the members' own records, and the series may have further members that aren't given here. A pair of members is compared in the methods that have both. The methods disagree on it if two put it in opposite orders, each by more than any stated margin, and it's otherwise too close to tell if one is within that margin. Signs are counted likewise. A percentage is null where the mean size is within the margin. Agreement between methods doesn't show that they're right.", "quantities": [{"quantity": "Si 2p3/2 binding energy from the clean face's vacuum level, in eV", "methods_and_checks": ["Plane-wave PAW DFT in VASP 6.6.1, as the difference of total energies with and without a core hole, corrected on a surface for the hole's periodic images. Each functional takes the same structure, which r²SCAN+rVV10 in our DFT code relaxed, mostly from a learned potential's proposal. Each element's binding energies are tied to one measured line, so the functionals' agreement on their size shows little, and it's their changes between members that test them. The runs have a frozen core, and on our test molecules r²SCAN's 2p shifts of Al, Si, P and S were on average 6 to 7% larger than all-electron PySCF's, by up to 0.6 eV, and some metals' were off by as large a share or more. A small shift whose initial- and final-state parts nearly cancel can be off by a larger one. A member with unlike atoms of an element gives the sort that its note names. Unless the quantity names an element, that atom can be of another element from one member to the next, as the one that binds comes first. Outside metals each face has its own zero, its vacuum level, so a change of binding energy between faces includes that of their potentials, and spectra wouldn't show it as it stands. Members can differ in their site and coverage, and their own records have the known errors."], "members": [{"member": "SiH2Cl2", "note": "2p3/2 of Si in SiH2Cl2, bonded to 2 H and 2 Cl, and to O of the surface; its sort is unchecked against measurements", "r²SCAN": 106.94, "HSE06": 107.04, "PBEsol": 106.79}, {"member": "SiH2I2", "note": "2p3/2 of Si in SiH2I2, bonded to 2 H and I, and to O of the surface; its own record has a doubt; its sort is unchecked against measurements", "r²SCAN": 106.74, "HSE06": 106.86, "PBEsol": 106.63}, {"member": "SiH2(NEt2)2", "note": "2p3/2 of Si in SiH2(NEt2)2, bonded to 2 H and 2 N, and to O of the surface; its sort is unchecked against measurements", "r²SCAN": 106.03, "HSE06": 106.15, "PBEsol": 105.92}, {"member": "SiH2(NHtBu)2", "note": "2p3/2 of Si in SiH2(NHtBu)2, bonded to 2 H and 2 N, and to O of the surface; its sort is unchecked against measurements", "r²SCAN": 106.55, "HSE06": 106.64, "PBEsol": 106.43}], "agreement": {"margin": 0.1, "all methods": {"on_each_member's_sign": {"agree": 4, "disagree": 0}, "on_each_pair's_order": {"agree": 6, "disagree": 0}}, "HSE06 against r²SCAN": {"on_each_member's_sign": {"agree": 4, "disagree": 0}, "on_each_pair's_order": {"agree": 6, "disagree": 0}, "mean_difference": 0.108, "mean_absolute_difference_as_percent_of_the_mean_size": 0.1, "mean_absolute_difference_in_changes_between_members_as_percent_of_their_mean_size": 3.8}, "PBEsol against r²SCAN": {"on_each_member's_sign": {"agree": 4, "disagree": 0}, "on_each_pair's_order": {"agree": 6, "disagree": 0}, "mean_difference": -0.122, "mean_absolute_difference_as_percent_of_the_mean_size": 0.1, "mean_absolute_difference_in_changes_between_members_as_percent_of_their_mean_size": 4.5}}}, {"quantity": "shift of the named atom's line from the free molecule's, in eV", "methods_and_checks": ["Plane-wave PAW DFT in VASP 6.6.1, as the difference of total energies with and without a core hole, corrected on a surface for the hole's periodic images. Each functional takes the same structure, which r²SCAN+rVV10 in our DFT code relaxed, mostly from a learned potential's proposal. Each element's binding energies are tied to one measured line, so the functionals' agreement on their size shows little, and it's their changes between members that test them. The runs have a frozen core, and on our test molecules r²SCAN's 2p shifts of Al, Si, P and S were on average 6 to 7% larger than all-electron PySCF's, by up to 0.6 eV, and some metals' were off by as large a share or more. A small shift whose initial- and final-state parts nearly cancel can be off by a larger one. A member with unlike atoms of an element gives the sort that its note names. Unless the quantity names an element, that atom can be of another element from one member to the next, as the one that binds comes first. Outside metals each face has its own zero, its vacuum level, so a change of binding energy between faces includes that of their potentials, and spectra wouldn't show it as it stands. Members can differ in their site and coverage, and their own records have the known errors."], "members": [{"member": "SiH2Cl2", "note": "2p3/2 of Si in SiH2Cl2, bonded to 2 H and 2 Cl, and to O of the surface; counted from free SiH2Cl2's Si bonded to 2 H and 2 Cl; its sort is unchecked against measurements", "r²SCAN": -1.91, "HSE06": -1.84, "PBEsol": -1.95}, {"member": "SiH2I2", "note": "2p3/2 of Si in SiH2I2, bonded to 2 H and I, and to O of the surface; counted from free SiH2I2's Si bonded to 2 H and 2 I; its own record has a doubt; its sort is unchecked against measurements", "r²SCAN": -1.29, "HSE06": -1.21, "PBEsol": -1.34}, {"member": "SiH2(NEt2)2", "note": "2p3/2 of Si in SiH2(NEt2)2, bonded to 2 H and 2 N, and to O of the surface; counted from free SiH2(NEt2)2's Si bonded to 2 H and 2 N; its sort is unchecked against measurements", "r²SCAN": -0.09, "HSE06": -0.01, "PBEsol": -0.14}, {"member": "SiH2(NHtBu)2", "note": "2p3/2 of Si in SiH2(NHtBu)2, bonded to 2 H and 2 N, and to O of the surface; counted from free SiH2(NHtBu)2's Si bonded to 2 H and 2 N; its sort is unchecked against measurements", "r²SCAN": 0.28, "HSE06": 0.34, "PBEsol": 0.22}], "agreement": {"margin": 0.1, "all methods": {"on_each_member's_sign": {"agree": 3, "disagree": 0, "too_close_to_tell": 1}, "on_each_pair's_order": {"agree": 6, "disagree": 0}}, "HSE06 against r²SCAN": {"on_each_member's_sign": {"agree": 3, "disagree": 0, "too_close_to_tell": 1}, "on_each_pair's_order": {"agree": 6, "disagree": 0}, "mean_difference": 0.0725, "mean_absolute_difference_as_percent_of_the_mean_size": 8.1, "mean_absolute_difference_in_changes_between_members_as_percent_of_their_mean_size": 0.9}, "PBEsol against r²SCAN": {"on_each_member's_sign": {"agree": 3, "disagree": 0, "too_close_to_tell": 1}, "on_each_pair's_order": {"agree": 6, "disagree": 0}, "mean_difference": -0.05, "mean_absolute_difference_as_percent_of_the_mean_size": 5.6, "mean_absolute_difference_in_changes_between_members_as_percent_of_their_mean_size": 0.8}}}, {"quantity": "shift from the substrate's own line, of a surface atom that the species has changed, in eV", "methods_and_checks": ["Plane-wave PAW DFT in VASP 6.6.1, as the difference of total energies with and without a core hole, corrected on a surface for the hole's periodic images. Each functional takes the same structure, which r²SCAN+rVV10 in our DFT code relaxed, mostly from a learned potential's proposal. Each element's binding energies are tied to one measured line, so the functionals' agreement on their size shows little, and it's their changes between members that test them. The runs have a frozen core, and on our test molecules r²SCAN's 2p shifts of Al, Si, P and S were on average 6 to 7% larger than all-electron PySCF's, by up to 0.6 eV, and some metals' were off by as large a share or more. A small shift whose initial- and final-state parts nearly cancel can be off by a larger one. A member with unlike atoms of an element gives the sort that its note names. Unless the quantity names an element, that atom can be of another element from one member to the next, as the one that binds comes first. Outside metals each face has its own zero, its vacuum level, so a change of binding energy between faces includes that of their potentials, and spectra wouldn't show it as it stands. Members can differ in their site and coverage, and their own records have the known errors."], "members": [{"member": "SiH2Cl2", "note": "3d5/2 of surface Zr bonded to 6 O, and to Cl of the species; its sort is unchecked against measurements", "r²SCAN": 0.1, "HSE06": 0.12, "PBEsol": 0.08}, {"member": "SiH2I2", "note": "3d5/2 of surface Zr bonded to 6 O, and to I of the species; its own record has a doubt; its sort is unchecked against measurements", "r²SCAN": 0.09, "HSE06": 0.1, "PBEsol": 0.06}, {"member": "SiH2(NEt2)2", "note": "3d5/2 of surface Zr bonded to 6 O, and to N of the species; its sort is unchecked against measurements", "r²SCAN": 0.15, "HSE06": 0.2, "PBEsol": 0.12}, {"member": "SiH2(NHtBu)2", "note": "3d5/2 of surface Zr bonded to 6 O, and to N of the species; its sort is unchecked against measurements", "r²SCAN": -0.07, "HSE06": -0.06, "PBEsol": -0.08}], "agreement": {"margin": 0.1, "all methods": {"on_each_member's_sign": {"agree": 1, "disagree": 0, "too_close_to_tell": 3}, "on_each_pair's_order": {"agree": 3, "disagree": 0, "too_close_to_tell": 3}}, "HSE06 against r²SCAN": {"on_each_member's_sign": {"agree": 1, "disagree": 0, "too_close_to_tell": 3}, "on_each_pair's_order": {"agree": 3, "disagree": 0, "too_close_to_tell": 3}, "mean_difference": 0.0225, "mean_absolute_difference_as_percent_of_the_mean_size": 22.0, "mean_absolute_difference_in_changes_between_members_as_percent_of_their_mean_size": 19.4}, "PBEsol against r²SCAN": {"on_each_member's_sign": {"agree": 1, "disagree": 0, "too_close_to_tell": 3}, "on_each_pair's_order": {"agree": 3, "disagree": 0, "too_close_to_tell": 3}, "mean_difference": -0.0225, "mean_absolute_difference_as_percent_of_the_mean_size": 22.0, "mean_absolute_difference_in_changes_between_members_as_percent_of_their_mean_size": 10.4}}}, {"quantity": "N 1s binding energy from the clean face's vacuum level, in eV", "methods_and_checks": ["Plane-wave PAW DFT in VASP 6.6.1, as the difference of total energies with and without a core hole, corrected on a surface for the hole's periodic images. Each functional takes the same structure, which r²SCAN+rVV10 in our DFT code relaxed, mostly from a learned potential's proposal. Each element's binding energies are tied to one measured line, so the functionals' agreement on their size shows little, and it's their changes between members that test them. The runs have a frozen core, and on our test molecules r²SCAN's 2p shifts of Al, Si, P and S were on average 6 to 7% larger than all-electron PySCF's, by up to 0.6 eV, and some metals' were off by as large a share or more. A small shift whose initial- and final-state parts nearly cancel can be off by a larger one. A member with unlike atoms of an element gives the sort that its note names. Unless the quantity names an element, that atom can be of another element from one member to the next, as the one that binds comes first. Outside metals each face has its own zero, its vacuum level, so a change of binding energy between faces includes that of their potentials, and spectra wouldn't show it as it stands. Members can differ in their site and coverage, and their own records have the known errors."], "members": [{"member": "SiH2(NEt2)2", "note": "1s of N in SiH2(NEt2)2, bonded to 2 C and Si, and to Zr of the surface; its sort is unchecked against measurements", "r²SCAN": 403.56, "HSE06": 403.68, "PBEsol": 403.71}, {"member": "SiH2(NHtBu)2", "note": "1s of N in SiH2(NHtBu)2, bonded to H, C and Si, and to Zr of the surface; the mean of 1 at 403.14 and 1 at 403.56 in r²SCAN; its sort is unchecked against measurements", "r²SCAN": 403.35, "HSE06": 403.44, "PBEsol": 403.46}], "agreement": {"margin": 0.1, "all methods": {"on_each_member's_sign": {"agree": 2, "disagree": 0}, "on_each_pair's_order": {"agree": 1, "disagree": 0}}, "HSE06 against r²SCAN": {"on_each_member's_sign": {"agree": 2, "disagree": 0}, "on_each_pair's_order": {"agree": 1, "disagree": 0}, "mean_difference": 0.105, "mean_absolute_difference_as_percent_of_the_mean_size": 0.0, "mean_absolute_difference_in_changes_between_members_as_percent_of_their_mean_size": 14.3}, "PBEsol against r²SCAN": {"on_each_member's_sign": {"agree": 2, "disagree": 0}, "on_each_pair's_order": {"agree": 1, "disagree": 0}, "mean_difference": 0.13, "mean_absolute_difference_as_percent_of_the_mean_size": 0.0, "mean_absolute_difference_in_changes_between_members_as_percent_of_their_mean_size": 19.0}}}, {"quantity": "C 1s binding energy from the clean face's vacuum level, in eV", "methods_and_checks": ["Plane-wave PAW DFT in VASP 6.6.1, as the difference of total energies with and without a core hole, corrected on a surface for the hole's periodic images. Each functional takes the same structure, which r²SCAN+rVV10 in our DFT code relaxed, mostly from a learned potential's proposal. Each element's binding energies are tied to one measured line, so the functionals' agreement on their size shows little, and it's their changes between members that test them. The runs have a frozen core, and on our test molecules r²SCAN's 2p shifts of Al, Si, P and S were on average 6 to 7% larger than all-electron PySCF's, by up to 0.6 eV, and some metals' were off by as large a share or more. A small shift whose initial- and final-state parts nearly cancel can be off by a larger one. A member with unlike atoms of an element gives the sort that its note names. Unless the quantity names an element, that atom can be of another element from one member to the next, as the one that binds comes first. Outside metals each face has its own zero, its vacuum level, so a change of binding energy between faces includes that of their potentials, and spectra wouldn't show it as it stands. Members can differ in their site and coverage, and their own records have the known errors."], "members": [{"member": "SiH2(NEt2)2", "note": "1s of C in SiH2(NEt2)2, bonded to 2 H, N and C; its sort is unchecked against measurements", "r²SCAN": 290.54, "HSE06": 290.6, "PBEsol": 290.55}, {"member": "SiH2(NHtBu)2", "note": "1s of C in SiH2(NHtBu)2, bonded to N and 3 C; its sort is unchecked against measurements", "r²SCAN": 291.02, "HSE06": 291.13, "PBEsol": 291.11}], "agreement": {"margin": 0.1, "all methods": {"on_each_member's_sign": {"agree": 2, "disagree": 0}, "on_each_pair's_order": {"agree": 1, "disagree": 0}}, "HSE06 against r²SCAN": {"on_each_member's_sign": {"agree": 2, "disagree": 0}, "on_each_pair's_order": {"agree": 1, "disagree": 0}, "mean_difference": 0.085, "mean_absolute_difference_as_percent_of_the_mean_size": 0.0, "mean_absolute_difference_in_changes_between_members_as_percent_of_their_mean_size": 10.4}, "PBEsol against r²SCAN": {"on_each_member's_sign": {"agree": 2, "disagree": 0}, "on_each_pair's_order": {"agree": 1, "disagree": 0}, "mean_difference": 0.05, "mean_absolute_difference_as_percent_of_the_mean_size": 0.0, "mean_absolute_difference_in_changes_between_members_as_percent_of_their_mean_size": 16.7}}}]}